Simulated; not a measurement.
{"material": "amorphous SiO₂/largely crystalline HfO₂ with an oxide layer of 50% Ra and 50% Zr, at 10.9×10¹⁴ cations/cm²", "family": "thinner and thicker dipole layers between amorphous silica and largely crystalline hafnia", "design": {"dopant": "Ra", "codopant": "Zr", "share": 50, "cations": 12}, "added_cations_1e14_per_cm2": {"Ra": 5.44, "Zr": 5.44}, "method": "Learned potentials made this structure. NEP89 quenched the two films, and PET-MAD relaxed them, and then, with every mass set to 25 u, melted the middle of the stack at 5000 K, held it at 3200 K for 4.5 ps, cooled it to 1400 K in 9 ps and then to 100 K, and relaxed it. r²SCAN at 500 eV (PAW, Γ point, dipole correction) then relaxed it for up to 12 steps, towards 0.12 eV/Å. Atoms tagged 0 stayed where the potentials put them, and those tagged 2 moved as one body. The undoped stacks' and crystalline oxides' values were calculated beforehand in the DFT code, with the same PAW files. A threshold shift is the vacuum step of a blank, which is the same stack with a layer of HfO₂, less this stack's. The blank's layer has as many cations as this one. What HSE06 adds to the blank is taken from a blank with eight. No cell was tested for whether bonds still join the silica to the hafnia.", "check_against_measurements": "At this dose the method failed its check. With La, Al and Y, mean shifts from the blank were 0.37 V off, where predicting no shift gives 0.29, though the three came out in the measured order. From the stack with no layer, which wasn't the check's zero, they were 0.20 V off. The measured values were interpolated or scaled from other doses, and the other elements and quantities are unchecked at this one. No measured shift was compared for Ra. No measured shift was compared for Zr.", "limits": "There is no silicon channel, gate metal or fixed charge, and the layer was put at the interface by hand. The potentials have no explicit long-range electrostatics. PET-MAD's energies favour large dipoles more than r²SCAN's do, so it probably exaggerates differences between layers. The slab's free faces can set its gap. The melt's height is fixed by an assumed volume for each oxide, which the added thickness mostly repeats.", "note": "This is one small glass. Its step scatters from glass to glass by 0.6 to 1.2 V, depending on the layer, so only the mean of many is a prediction. A state's shares are as the DFT code divides it among the atoms, and another division would give other shares.", "zero_of_the_shifts": "The blank only adds HfO₂ to HfO₂, which should shift nothing, yet its vacuum step lies 0.41 ± 0.05 V from that of the stack with no layer, for an unknown cause. So the zero of these shifts is unsure by about that much, and those from the blank were mostly more negative than the measured ones.", "threshold_shift_of_all_cells_V": {"mean": -0.946, "standard_error": 0.072, "cells": 127, "mean_from_the_stack_with_no_layer": -0.534}, "r2SCAN": {"vacuum_step_hafnia_less_silica_eV": -1.831, "slab_gap_eV": 4.197, "highest_filled_state_shares": {"O": 0.94, "Si": 0.01, "Hf": 0.01, "Zr": 0.02, "Ra": 0.02}, "lowest_empty_state_shares": {"O": 0.41, "Si": 0.0, "Hf": 0.54, "Zr": 0.02, "Ra": 0.02}, "threshold_shift_V": 0.595, "largest_force_left_eV_per_angstrom": 0.315, "dopants": {"Ra": {"effective_coordination_number": 6.0, "oxygen_bond_angstrom": 2.816, "share_of_its_oxygens_on_Si": 0.26, "share_of_its_oxygens_on_Hf": 0.59}, "Zr": {"effective_coordination_number": 4.88, "oxygen_bond_angstrom": 2.056, "share_of_its_oxygens_on_Si": 0.5, "share_of_its_oxygens_on_Hf": 0.29}}, "Si_O_Si_bridges": 42, "oxygens_on_one_Si": 12, "O_O_bonds": 0}, "structure_from_the_learned_potentials": {"cell_angstrom": [10.5, 10.5, 31.0], "elements": "O Si O O Si Si O O O O O Si O Si O Si O O Si O O O O Si Si O Si O Si O Si O O O Si Si O O Si O O O Si O Si O Si Si Si O O O Si Si O O O Si O O O O O O O Si O O O O O O O O O Hf Hf O O O O O O O O Hf O O O O O O O Hf O O O O O O Hf Hf O O O O Hf O Hf Hf O O O Hf Hf O O O O Hf O O O Hf O Hf O O O Hf Hf Hf O Hf O Hf O Hf Hf Hf Hf O O Hf O O O Zr O O Zr Zr Ra O Ra O O O O O O O Ra Ra Zr Ra Zr O O O Ra Zr O O", "tags": "100000110010011000101101101111001010101110010001001100001110001000001010212211122222122112221212211112211111122111121221112122222222221111221111111111111111111111111111111111", "positions_angstrom": [[8.559, 9.195, 9.495], [5.124, 1.172, 6.117], [5.323, 3.706, 8.455], [8.865, 1.651, 5.82], [7.66, 2.62, 6.339], [10.136, 1.412, 6.79], [7.412, 1.578, 12.573], [2.966, 2.745, 13.349], [8.237, 4.099, 6.086], [4.528, 6.225, 8.461], [9.81, 5.096, 12.938], [8.641, 9.618, 7.947], [7.549, 8.554, 5.095], [0.107, 10.098, 13.676], [3.963, 5.267, 12.165], [0.167, 6.698, 8.481], [8.772, 8.165, 7.245], [3.753, 8.69, 8.922], [2.773, 9.949, 9.353], [9.89, 0.076, 7.668], [9.779, 3.926, 10.335], [1.404, 0.205, 12.929], [0.75, 8.021, 7.685], [1.209, 7.751, 10.82], [8.156, 8.777, 13.077], [2.434, 0.303, 7.981], [7.282, 8.811, 10.396], [7.624, 8.008, 11.759], [2.839, 5.294, 11.026], [3.258, 4.333, 9.806], [5.025, 7.752, 8.506], [9.002, 6.321, 5.276], [6.219, 2.081, 10.228], [10.246, 2.674, 7.819], [6.454, 0.749, 13.627], [6.013, 2.256, 8.652], [9.41, 9.72, 12.646], [3.163, 4.462, 7.058], [10.023, 2.508, 9.512], [1.508, 4.578, 11.597], [6.809, 10.266, 10.9], [3.552, 1.296, 5.737], [1.809, 5.321, 6.755], [0.606, 8.787, 14.611], [9.44, 5.14, 6.305], [1.423, 5.681, 8.308], [2.34, 0.419, 6.371], [10.467, 4.095, 11.82], [8.935, 7.883, 5.636], [7.305, 10.165, 7.222], [3.209, 0.496, 10.542], [0.193, 2.656, 12.546], [4.047, 4.688, 8.45], [1.264, 8.144, 6.136], [5.156, 1.198, 7.755], [0.493, 4.634, 6.035], [6.192, 7.953, 9.606], [7.419, 1.275, 10.955], [8.802, 1.548, 10.146], [9.471, 5.82, 7.782], [0.996, 1.225, 5.965], [10.416, 8.448, 5.232], [2.56, 6.842, 10.656], [2.024, 6.709, 5.889], [6.22, 2.295, 5.627], [6.49, 9.203, 6.174], [7.465, 2.416, 7.943], [5.609, 8.139, 7.03], [10.458, 7.053, 10.03], [2.268, 9.375, 5.848], [0.918, 1.916, 10.066], [5.518, 10.246, 5.44], [4.45, 5.066, 25.855], [0.603, 5.099, 22.185], [6.935, 10.315, 24.087], [8.41, 3.316, 25.474], [9.917, 6.653, 21.664], [2.574, 6.217, 18.372], [10.05, 6.766, 19.542], [1.685, 3.312, 24.088], [4.452, 8.564, 25.851], [6.932, 3.316, 24.092], [9.657, 3.324, 23.887], [4.453, 1.565, 25.852], [4.962, 5.673, 17.703], [5.82, 5.066, 24.382], [4.41, 10.317, 23.894], [6.172, 1.917, 22.345], [4.623, 3.737, 19.268], [1.685, 6.812, 24.09], [2.01, 1.56, 25.902], [9.705, 1.568, 25.84], [8.276, 0.862, 21.496], [0.571, 5.063, 24.373], [8.36, 8.128, 21.428], [7.264, 8.567, 25.903], [2.009, 5.06, 25.903], [0.575, 1.292, 22.274], [7.2, 6.606, 19.526], [5.251, 8.396, 17.182], [8.485, 8.418, 19.313], [0.574, 8.561, 24.371], [4.406, 6.818, 23.896], [2.904, 3.351, 21.381], [9.518, 3.328, 20.91], [8.616, 8.826, 17.329], [4.098, 7.547, 18.496], [7.586, 4.125, 17.541], [6.504, 6.835, 21.479], [0.575, 1.562, 24.37], [7.265, 1.564, 25.902], [1.063, 8.183, 17.319], [6.997, 9.782, 19.621], [6.424, 0.053, 21.401], [0.974, 3.107, 21.481], [2.01, 8.564, 25.902], [1.118, 1.895, 19.804], [6.934, 6.815, 24.092], [1.687, 10.313, 24.085], [0.605, 6.278, 17.775], [4.676, 6.513, 14.601], [4.779, 7.181, 20.334], [9.703, 5.068, 25.848], [7.853, 3.52, 21.988], [9.705, 8.564, 25.843], [8.411, 6.814, 25.475], [4.405, 3.321, 23.897], [9.657, 6.816, 23.886], [7.263, 5.065, 25.905], [3.155, 3.311, 25.481], [8.411, 10.314, 25.472], [5.822, 1.565, 24.38], [9.66, 10.316, 23.886], [3.157, 10.312, 25.478], [0.446, 8.469, 22.206], [6.412, 4.791, 18.855], [5.868, 8.713, 22.218], [4.778, 2.986, 21.169], [3.157, 6.811, 25.481], [5.823, 8.566, 24.38], [9.872, 10.23, 21.74], [6.905, 3.294, 20.244], [9.927, 9.754, 19.809], [3.304, 4.219, 17.712], [0.475, 0.621, 17.342], [3.186, 9.498, 18.947], [3.181, 2.117, 17.797], [0.033, 6.688, 14.021], [3.352, 0.336, 15.621], [8.24, 5.525, 21.893], [2.058, 0.739, 18.524], [10.33, 9.426, 16.48], [5.495, 0.368, 17.605], [3.901, 3.752, 15.765], [6.898, 6.655, 15.91], [6.242, 1.528, 15.055], [1.526, 9.182, 10.138], [7.018, 9.706, 13.82], [10.084, 6.219, 16.02], [1.777, 5.736, 14.461], [4.89, 0.64, 13.18], [5.852, 4.876, 22.096], [3.153, 9.027, 21.637], [0.099, 3.023, 15.134], [3.553, 5.049, 14.099], [3.518, 8.8, 13.774], [2.019, 1.701, 11.696], [9.968, 0.44, 14.906], [1.254, 4.311, 17.482], [4.79, 0.948, 20.562], [9.015, 2.079, 18.772], [4.109, 1.826, 14.746], [8.629, 7.656, 14.118], [0.882, 7.695, 12.391]]}, "structure_after_r2SCAN": {"cell_angstrom": [10.5, 10.5, 31.0], "elements": "O Si O O Si Si O O O O O Si O Si O Si O O Si O O O O Si Si O Si O Si O Si O O O Si Si O O Si O O O Si O Si O Si Si Si O O O Si Si O O O Si O O O O O O O Si O O O O O O O O O Hf Hf O O O O O O O O Hf O O O O O O O Hf O O O O O O Hf Hf O O O O Hf O Hf Hf O O O Hf Hf O O O O Hf O O O Hf O Hf O O O Hf Hf Hf O Hf O Hf O Hf Hf Hf Hf O O Hf O O O Zr O O Zr Zr Ra O Ra O O O O O O O Ra Ra Zr Ra Zr O O O Ra Zr O O", "tags": "100000110010011000101101101111001010101110010001001100001110001000001010212211122222122112221212211112211111122111121221112122222222221111221111111111111111111111111111111111", "positions_angstrom": [[8.568, 9.19, 9.487], [5.124, 1.172, 6.117], [5.323, 3.706, 8.455], [8.865, 1.651, 5.82], [7.66, 2.62, 6.339], [10.136, 1.412, 6.79], [7.421, 1.575, 12.537], [3.062, 2.622, 13.562], [8.237, 4.099, 6.086], [4.528, 6.225, 8.461], [9.953, 5.019, 13.003], [8.641, 9.618, 7.947], [7.549, 8.554, 5.095], [0.301, 10.084, 13.649], [4.127, 5.14, 11.998], [0.167, 6.698, 8.481], [8.772, 8.165, 7.245], [3.753, 8.69, 8.922], [2.794, 9.966, 9.354], [9.89, 0.076, 7.668], [9.875, 3.891, 10.397], [1.595, 0.14, 12.867], [0.75, 8.021, 7.685], [1.262, 7.727, 10.777], [8.336, 8.79, 13.077], [2.434, 0.303, 7.981], [7.3, 8.808, 10.402], [7.718, 8.05, 11.766], [2.895, 5.237, 10.993], [3.195, 4.283, 9.737], [5.025, 7.752, 8.506], [9.002, 6.321, 5.276], [6.23, 2.089, 10.223], [10.246, 2.674, 7.819], [6.525, 0.709, 13.612], [6.013, 2.256, 8.652], [9.563, 9.769, 12.644], [3.163, 4.462, 7.058], [10.094, 2.481, 9.539], [1.629, 4.489, 11.672], [6.81, 10.27, 10.867], [3.552, 1.296, 5.737], [1.809, 5.321, 6.755], [0.857, 8.74, 14.5], [9.44, 5.14, 6.305], [1.423, 5.681, 8.308], [2.34, 0.419, 6.371], [10.574, 4.01, 11.88], [8.935, 7.883, 5.636], [7.305, 10.165, 7.222], [3.277, 0.506, 10.514], [0.31, 2.573, 12.59], [4.047, 4.688, 8.45], [1.264, 8.144, 6.136], [5.156, 1.198, 7.755], [0.493, 4.634, 6.035], [6.186, 7.953, 9.626], [7.437, 1.273, 10.93], [8.824, 1.55, 10.127], [9.471, 5.82, 7.782], [0.996, 1.225, 5.965], [10.416, 8.448, 5.232], [2.589, 6.778, 10.62], [2.024, 6.709, 5.889], [6.22, 2.295, 5.627], [6.49, 9.203, 6.174], [7.465, 2.416, 7.943], [5.609, 8.139, 7.03], [10.472, 7.059, 10.02], [2.268, 9.375, 5.848], [0.978, 1.872, 10.092], [5.518, 10.246, 5.44], [5.331, 4.779, 25.647], [1.469, 4.811, 21.954], [7.815, 10.028, 23.879], [9.29, 3.028, 25.266], [10.782, 6.342, 21.464], [3.329, 6.081, 18.036], [10.861, 6.502, 19.345], [2.566, 3.025, 23.88], [5.333, 8.277, 25.643], [7.812, 3.029, 23.884], [10.538, 3.037, 23.679], [5.334, 1.278, 25.644], [5.735, 5.396, 17.577], [6.7, 4.779, 24.174], [5.291, 10.03, 23.686], [7.048, 1.651, 22.156], [5.403, 3.478, 19.109], [2.566, 6.525, 23.882], [2.891, 1.273, 25.694], [10.585, 1.28, 25.632], [9.124, 0.54, 21.324], [1.452, 4.776, 24.165], [9.212, 7.84, 21.24], [8.145, 8.28, 25.695], [2.89, 4.773, 25.695], [1.472, 0.97, 22.007], [8.029, 6.278, 19.343], [6.066, 8.029, 16.942], [9.268, 8.106, 19.128], [1.455, 8.274, 24.163], [5.287, 6.53, 23.688], [3.797, 3.129, 21.296], [10.394, 3.001, 20.738], [9.189, 8.826, 17.237], [4.914, 7.317, 18.293], [8.32, 3.75, 17.304], [7.313, 6.553, 21.282], [1.456, 1.274, 24.162], [8.146, 1.277, 25.694], [1.64, 8.003, 17.078], [7.798, 9.46, 19.508], [7.261, -0.241, 21.25], [1.895, 2.737, 21.122], [2.891, 8.276, 25.694], [2.209, 1.679, 19.447], [7.814, 6.528, 23.884], [2.568, 10.026, 23.877], [1.315, 6.086, 17.55], [4.958, 6.38, 14.362], [5.616, 6.959, 20.141], [10.584, 4.781, 25.64], [8.739, 3.249, 21.79], [10.586, 8.277, 25.635], [9.291, 6.526, 25.267], [5.286, 3.034, 23.689], [10.538, 6.529, 23.678], [8.144, 4.778, 25.697], [4.036, 3.024, 25.273], [9.292, 10.027, 25.264], [6.703, 1.278, 24.172], [10.541, 10.029, 23.678], [4.038, 10.024, 25.27], [1.317, 8.171, 22.004], [7.222, 4.477, 18.652], [6.719, 8.419, 22.047], [5.632, 2.688, 20.966], [4.037, 6.524, 25.273], [6.704, 8.279, 24.172], [10.718, 9.904, 21.523], [7.747, 3.055, 20.071], [10.71, 9.477, 19.596], [4.058, 4.068, 17.55], [1.165, 0.519, 17.238], [4.026, 9.245, 18.631], [4.154, 1.965, 17.314], [0.273, 6.647, 13.993], [3.514, 0.048, 15.796], [9.108, 5.227, 21.706], [3.016, 0.455, 17.971], [10.909, 9.377, 16.424], [6.563, -0.063, 17.326], [4.455, 3.799, 15.592], [7.263, 6.116, 15.498], [6.391, 1.49, 15.043], [1.567, 9.168, 10.122], [7.19, 9.709, 13.819], [10.49, 5.991, 15.974], [2.117, 5.877, 14.324], [4.942, 0.554, 13.297], [6.698, 4.63, 21.927], [3.986, 8.877, 21.415], [0.263, 3.1, 15.229], [3.793, 4.939, 13.963], [3.663, 8.644, 13.72], [2.132, 1.696, 11.752], [10.274, 0.408, 14.94], [1.97, 4.127, 17.309], [5.647, 0.658, 20.397], [9.796, 1.666, 18.689], [4.249, 1.698, 14.987], [8.886, 7.655, 14.062], [0.946, 7.657, 12.331]]}, "run_times": ["melt and quench of 2 cells with the learned potential PET-MAD, 64 runs (174 atoms): 2,303 to 6,166 s each on 4 vCPUs (AMD EPYC, Intel Xeon).", "r²SCAN relaxation, 127 runs (174 atoms): 258 to 2,136 s each on 16 vCPUs (AMD EPYC, Intel Xeon).", "HSE06 single point, 4 runs (174 atoms): 678 to 1,135 s each on 16 vCPUs (AMD EPYC)."]}